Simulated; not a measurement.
{"formula": "CoTiO3", "space_group": "R-3", "property": "the optical frequencies, with the atoms that move in each", "method": {"name": "lattice dynamics at Γ, starting from the crystal as relaxed in r²SCAN0", "program": "our DFT code", "run_in": "r²SCAN0", "as_run": ["Our DFT code calculated the vibrations at Γ from displacements in r²SCAN0, for the relaxed crystal, in its magnetic order. The force constants come from a coarser k-mesh than usual, on which soft polar vibrations come out too soft."], "in_general": "The harmonic frequencies at the zone centre of the primitive cell are calculated in the ground state's own method and magnetic order, for a metal or an insulator. They leave out the longitudinal shift, anharmonicity and the rest of the zone, so they can't show that a crystal is stable. Against 15 or more crystals' measurements, r²SCAN's and HSE06's highest frequency was typically 2 or 3% off, more if soft. Our DFT code gives the force constants, or VASP the forces on displaced atoms, from which our own scripts take them. The scripts impose the crystal's symmetry and the acoustic sum rule, and find the modes."}, "notes": ["Our DFT code calculated the vibrations at Γ from displacements in r²SCAN0, for the relaxed crystal, in its magnetic order. The force constants come from a coarser k-mesh than usual, on which soft polar vibrations come out too soft."], "values": {"lowest_optical_vibration_at_Γ_in_cm⁻¹": 173, "highest_vibration_at_Γ_without_the_longitudinal_shift_in_cm⁻¹": 735}, "structure": {"cell": {"a": 5.042, "c": 13.828}, "sites": [["Co", "6c", 0, 0, 0.1434], ["Ti", "6c", 0, 0, 0.3546], ["O", "18f", 0.0174, 0.3727, 0.9211]], "relaxed_in": "r²SCAN0", "starting_structure": "a measured one from the Crystallography Open Database"}, "notes_on_the_results": {"notes": ["Optical vibrations at Γ in cm⁻¹, each with the element that has the largest share of its kinetic energy: 173 (87% Co), 221 (×2, 89% Co), 240 (×2, 49% Co), 242 (53% Co), 255 (87% Ti), 285 (×2, 94% O), 312 (×2, 76% O), 349 (×2, 52% Ti), 401 (99% O), 403 (61% O), 440 (×2, 93% O), 488 (×2, 67% O), 498 (99% O), 518 (69% O), 533 (×2, 88% O), 629 (×2, 88% O), 720 (95% O), 735 (99% O). In a polar crystal these are the transverse frequencies.", "Each element's frequency in cm⁻¹, if one of its atoms moved in every primitive cell, all in step, with the other atoms held, as a root mean square over sites and directions: Co 218, Ti 354 and O 474. The root mean square of all the frequencies at Γ, with the three acoustic ones as zero, is 412 cm⁻¹."]}, "run_times": {"this_calculation": ["Our DFT code, r²SCAN0 finite-difference Γ-point phonons with their ground state (20 atoms, 25 k-points, spin-polarised): 66 min on 32 vCPUs (Intel Xeon)."]}}